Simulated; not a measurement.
{"formula": "CaO", "space_group": "Fm-3m", "property": "point defect", "of": {"defect": "S on O's site"}, "method": {"name": "HSE06 supercell at one k-point, with the atoms held where r²SCAN left them after a search in PBEsol, and corrected for its size", "program": "VASP 6.6.1, with our DFT code for the band gap and the permittivities, and pydefect 0.10.1 for the correction", "known_error": "This sort of defect wasn't checked systematically, but donors' levels deeper than 0.1 eV were 0.3 eV from measured ones on average, and anion vacancies' 0.5 eV; it binds localised holes less deeply than our study in r²SCAN, by up to 2 eV in the widest gaps."}, "notes": ["An electron that might trap itself beside it wasn't sought.", "The remaining notes are on the crystal's structure and ground state.", "The gap in r²SCAN is typically 20 to 30% too narrow, by our tests."], "caution": "Some of these results are doubtful; see the notes after them.", "values": {"stable_charges": null, "transition_levels": null}, "structure": {"cell": {"a": 4.795}, "sites": [["Ca", "4a", 0, 0, 0], ["O", "4b", 0.5, 0.5, 0.5]], "relaxed_in": "r²SCAN", "starting_structure": "a measured one from the Crystallography Open Database"}, "ground_state": {"method": "r²SCAN", "program": "our DFT code", "energy_above_hull_meV_per_atom": 0, "magnetic_order": "none"}, "notes_on_the_results": {"notes": ["Charges from +2 to −2 were calculated, in a supercell of 54 atoms whose images lie 10.2 Å apart. There, at one mean-value k-point, away from Γ, VASP relaxed 14 defect structures with PBEsol, and then, with r²SCAN, the best at each charge that the defect held. A relaxation stops, often at its first step in the second functional, once it is predicted to gain under 4 meV more in the first or 8 meV in the second, and that gain is counted. One that runs out of steps may have up to 50 meV left. The size correction (after Kumagai and Oba) uses a static permittivity of 14.0.", "VASP then ran HSE06 on three of the defect's structures and on the perfect cell, with the atoms held. Those are the states that were stable in r²SCAN or might become so, and the hybrid hasn't tested any other charge. The valence-band top is the perfect cell's highest level, moved by r²SCAN's step from its k-point to the true top, and the gap of 5.3 eV is HSE06's by our DFT code.", "Its levels in HSE06 aren't settled, since the study in r²SCAN, with self-interaction taken out, traps a hole on it, and the hybrid binds it less than that study does, and by under 0.6 eV if at all, on a structure from that study.", "Counting from the valence-band top, the study from r²SCAN's energies, in the same gap, has (+1/0) at 0.52 eV. That study's energy at a charge of +1 isn't plain r²SCAN's, whose self-interaction tends to spread a carrier. The trapped hole's energy is taken from its orbital, as calculated in the same structure without that carrier.", "These further numbers aren't settled. By HSE06's own states, at +2, +1 and 0, the metastable (+1/0) lies 0.18 eV above the valence-band top, and (+2/0) lies 0.24 eV above the valence-band top."]}, "run_times": {"this_property": ["Our DFT code, r²SCAN single point (2 atoms, 7×7×7 k-mesh): 4 s on 4 vCPUs (Intel Xeon).", "Our DFT code, HSE06 single point (2 atoms, 6×6×6 k-mesh): 2 s on 16 vCPUs (Intel Xeon).", "Our DFT code, r²SCAN single point with band energies (2 atoms, 9×9×9 k-mesh, bands at 4 k-points): 4 s on 4 vCPUs (Intel Xeon).", "Our DFT code, r²SCAN DFPT Γ-point phonons, permittivity and Born charges with their ground state (2 atoms, 7×7×7 k-mesh, 7×7×7 k-mesh for the density and further k-points of its own for the field's response): 7 s on 4 vCPUs (Intel Xeon).", "pydefect, finite-size charge corrections, 20 runs: 2 to 3 s each on 4 vCPUs, summing to 50 s.", "Its runs, timed or not, include those on the perfect crystal, and the semilocal search for the defect's structures."]}}